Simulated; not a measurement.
{"material": "amorphous Hf₅₁Sr₃₄La₁₅ oxide", "nominal_atomic_percent": {"Hf": 19.73, "La": 5.8, "O": 61.32, "Sr": 13.15}, "how_its_cells_were_made": "The learned potential PET-MAD-S 1.6 cooled 6 melts of about 102 atoms (starting temperature 4500 K) at 98 to 300 K/ps, with its pressure corrected to DFT's, to 45% of their starting temperature, and then to 300 K in a few ps. VASP, in r²SCAN+rVV10 without spin, then relaxed each glass's atoms and volume at 0 K. Springs kept the hot anions from pairing. So fast a quench leaves more disorder than a real glass has, and the composition may really crystallise or unmix.", "cells": 6, "density": {"method": "The volume that VASP's r²SCAN+rVV10 gave after the learned potential's quench.", "known_error": "It was 4% from the measured density (root mean square) in 45 oxide glasses and dense films.", "g_per_cm3": 7.02}, "thermal_conductivity": {"method": "Calculated by the harmonic theory of Allen and Feldman, in r²SCAN+rVV10 without spin, by our plane-wave PAW DFT code. That relaxed each cell's atoms again at its volume, to 0.003 eV/Å, and found its force constants by perturbation theory, at 500 eV and Γ. They were interpolated to 4×4×4 wavevectors, with the long-ranged forces of the Born charges. A mode's diffusivity sums its couplings to the others by the heat flux, and we gave that sum's delta function a Gaussian's standard deviation of 0.87 to 0.93 meV, which is four spacings of the lower half of the modes. The modes have Bose–Einstein statistics, and the structure is frozen at every temperature. Anharmonicity, the long free paths of sound waves, any electrons' heat and a film's interfaces are left out.", "known_error": "It usually reads low, and it failed its check on films. For about 55 bulk oxide glasses at room temperature, it gave a median 0.8 of the measured value, and 0.65 to 1.1 for eight in ten. About a quarter of those were measured as diffusivities, which we multiplied by our own heat capacities. For 19 oxide and nitride films the median was 0.8 too, but that range was 0.5 to 1.6, and it predicted the changes between one laboratory's films no better than assuming none. In–Zn and In–Ga–Zn oxides read 0.45 to 0.75, and no oxide of Hf or Zr could be checked. Other temperatures are nearly unchecked, and the cold values can be much lower still, as Si₃N₄'s was at 100 K.", "numerical_tests": "In tests on three to fourteen oxide cells each, other k-points, a higher cutoff or HSE06 moved the value at 300 K by under 2%. Twice the atoms moved Al₂O₃'s by 2%, and SiO₂'s by −1 ± 8%. VASP's force constants, with our own sum, agreed within 3% in two cells.", "cautions": ["Some of these results are doubtful; see the notes after them."], "at_300_k_w_per_m_k": 0.677, "its_standard_error_over_the_cells": 0.01, "by_cell_at_300_k_w_per_m_k": {"1": 0.634, "2": 0.697, "3": 0.686, "4": 0.667, "5": 0.691, "6": 0.689}, "thermal_diffusivity_at_300_k_mm2_per_s": 0.31, "by_temperature_w_per_m_k": {"100 K": 0.384, "150 K": 0.502, "200 K": 0.583, "250 K": 0.639, "300 K": 0.677, "400 K": 0.723, "500 K": 0.748, "600 K": 0.762}, "notes_on_the_results": {"cautions": ["In cells 3, 4 and 6, some interpolated modes away from Γ are imaginary, and are left out."]}}, "minimum_thermal_conductivity": {"method": "Cahill and Pohl's formula, for comparison, with the speeds of sound from Voigt's averages of VASP's r²SCAN+rVV10 elastic constants. For those a learned potential proposed how the ions follow a strain.", "known_error": "For about 75 oxides and nitrides, the value at 300 K was a median 1.0 times the measured one, and 0.7 to 1.6 for eight in ten. Such cells' Young's moduli average about a fifth under the measured ones, so the speeds are probably a tenth low.", "longitudinal_and_transverse_speeds_km_per_s": [4.23, 2.18], "at_300_k_w_per_m_k": 0.72, "at_high_temperature_w_per_m_k": 0.78}, "thermodynamics": {"method": "Our harmonic sums over the same r²SCAN+rVV10 modes of our DFT code, at constant volume.", "known_error": "They weren't checked against measurements. They leave out anharmonicity, expansion, the glass transition and the configurational entropy.", "heat_capacity_j_per_g_k": {"100 K": 0.15, "150 K": 0.211, "200 K": 0.256, "250 K": 0.288, "300 K": 0.311, "400 K": 0.339, "500 K": 0.354, "600 K": 0.363}, "vibrational_entropy_at_300_k_j_per_k_and_mole_of_atoms": 23.8, "zero_point_energy_mev_per_atom": 58.0}, "vibrations": {"method": "Our sums over the same harmonic r²SCAN+rVV10 modes and Allen–Feldman diffusivities of our DFT code, with the cells pooled. A participation ratio is 1 where all atoms share a mode's energy equally.", "known_error": "They weren't checked against measurements. In four cells of various glasses, VASP's wavenumbers agreed within about 5 cm⁻¹ (root mean square). So small a cell describes the lowest band poorly, and overstates a localised mode's participation ratio.", "columns": ["per cent of the modes", "their mean diffusivity in mm²/s", "per cent of the conductivity at 300 K", "their mean participation ratio at Γ", "per cent of the infrared intensity at Γ, by the Born charges of every cell"], "by_wavenumber_per_cm": {"0 to 50": [3.0, 0.692, 8.4, 0.22, 0.3], "50 to 100": [10.9, 0.442, 19.1, 0.28, 1.2], "100 to 150": [12.8, 0.367, 18.2, 0.29, 2.3], "150 to 200": [10.6, 0.288, 11.5, 0.33, 4.5], "200 to 250": [8.4, 0.199, 6.1, 0.34, 7.6], "250 to 300": [7.4, 0.23, 5.9, 0.3, 13.6], "300 to 350": [7.4, 0.276, 6.7, 0.3, 19.1], "350 to 400": [7.0, 0.289, 6.2, 0.3, 11.6], "400 to 450": [6.2, 0.28, 5.0, 0.27, 9.3], "450 to 500": [6.2, 0.259, 4.3, 0.25, 9.1], "500 to 550": [6.0, 0.25, 3.6, 0.23, 9.2], "550 to 600": [4.7, 0.238, 2.5, 0.23, 6.9], "600 to 650": [2.6, 0.222, 1.2, 0.19, 2.1], "650 to 700": [2.5, 0.182, 0.8, 0.2, 1.1], "700 to 750": [2.6, 0.109, 0.5, 0.13, 1.2], "750 to 800": [1.5, 0.052, 0.1, 0.07, 0.9], "800 to 850": [0.1, 0.035, 0.0, 0.02, 0.1]}}, "dielectric_response": {"method": "Perturbation theory in r²SCAN+rVV10 by our DFT code, on a shifted 2×2×2 mesh, with the ions' part from the harmonic modes at Γ. One soft mode can dominate that part in a cell, so these are medians over every cell.", "known_error": "These weren't themselves checked against measurements. In 356 oxide cells both constants were a median 2% above those of a method in VASP, whose static constant erred by about 25% against measured oxides. That one was 1.6 to 1.8 times too high for five of nine films with much La or Zr, and only 0.4 to 0.6 of the four highest measured constants, those of Nb₂O₅, SrTa₂O₆, LaLuO₃ and a bismuth borate.", "electronic_dielectric_constant": 3.78, "static_dielectric_constant": 18.5, "mean_born_charges_e": {"Hf": 4.59, "La": 4.04, "O": -2.41, "Sr": 2.53}}, "notes_on_the_results": {"remarks": ["1 of the 6 melts showed Bragg peaks at first, and ended amorphous only when cooled again, faster."]}, "run_times": ["r²SCAN+rVV10 relaxation, perturbation theory with a field and Allen–Feldman sums in our DFT code, 6 runs (101 to 103 atoms): 853 to 1,043 s each on 16 vCPUs (AMD EPYC)."]}